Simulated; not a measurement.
{"material": "amorphous Al₀.₅B₀.₅O₀.₃₃N₀.₇₈ on 4H-SiC", "family": "amorphous insulators on GaN and silicon carbide", "design": {"channel": "4H-SiC", "host": "B", "guest": "Al", "share": 0.5, "nitrogen": 0.7}, "what": "band alignment of amorphous Al₀.₅B₀.₅O₀.₃₃N₀.₇₈ on 4H-SiC(0001)", "method": "The line-up is the mean of 10 stacks in r²SCAN, and the insulator's edges are the median of 6 vibrating cells in dielectric-dependent PBE0. All were quenched with the learned potential PET-MAD. The channel's edges are HSE06's, with spin–orbit coupling. The code is our DFT code, but for the channel's lattice and spin–orbit shift and the permittivity, which are VASP's. The interfaces are abrupt, with no interlayer. A stack has a gap if r²SCAN gives it over 0.3 eV at its one k-point. The others are averaged in, and the barriers are unsound if they are the majority. The optical permittivity is from r²SCAN in VASP.", "check_against_measurements": {"summary": "Barriers for holes were compared with 18 photoemission values from three groups, mostly of simple oxides on GaN. A change of insulator within one group's values was 0.63 eV off, against 1.03 eV for predicting no change, but among the metal oxides alone it was hardly better than predicting no change. Barriers for electrons failed the same check (1.6 eV off, no better than no change), and oxynitrides, the interface's own dipole and the other properties are unchecked.", "properties": {"barrier for holes": {"bar": "missed, with an error in a change of 0.63 eV, where 0.5 was allowed and predicting no change gives 1.03", "least_change_taken_as_resolved": "0.65 eV"}}, "failed": {"barrier for electrons": "an error in a change of 1.63 eV, against a bar of 0.50 and 1.60 for predicting no change"}}, "known_limit": "Against 12 measured cases on GaN and SiC, ten of this method's conduction edges were within about 0.8 eV, as often high as low. MgO's was about 3 eV too low, and that of an oxide of Al and Ti 1.5 eV too high. So a change in the barrier for electrons between insulators was no better than predicting none.", "caveats": ["By our own rule, a cell is partly crystallised if its cations' strongest Bragg peak is over half a perfect crystal's. Glassy ones have 0.15 to 0.4 of it, and some lie between.", "The hybrid's gaps of these glasses can miss those of real films by about 2 eV either way. Silica's is 9.9 eV against a measured 8.9 (Afanas'ev and Stesmans, 2000), and MgO's barriers on GaN are 2.3 eV for holes and 0.1 for electrons, against a measured 1.2 and 2.8 (Supardan and colleagues, 2019)."], "percent_of_stacks_with_a_gap": 90.0, "channel_gap_ev": 3.137, "values": {"electron_barrier_ev": 0.863, "hole_barrier_ev": 1.27, "insulator_gap_ev": 5.27, "density_g_cm3": 2.506, "optical_permittivity": 3.417}, "standard_errors_of_sampling": {"electron_barrier_ev": 0.176, "hole_barrier_ev": 0.187, "insulator_gap_ev": 0.121, "density_g_cm3": 0.064, "optical_permittivity": 0.088}, "partly_crystallised_but_counted_with_the_rest": {"stacks": "0 of 10", "cells_of_the_glass": "0 of 6"}, "definitions": "The barrier for holes is the channel's valence edge less the insulator's, and that for electrons is the insulator's conduction edge less the channel's. By our own rule, the glass's valence edge passes over one filled level for every 20 anions, which in oxides usually puts it 0.2 to 0.7 eV under the highest, and with nitrogen can put it further. Its conduction edge passes over up to as many empty levels that are spread over fewer than ten atoms.", "run_times": ["r²SCAN and HSE06 on the channel's crystal in our DFT code (8 atoms): 8 s on 16 vCPUs (Intel Xeon).", "melt, quench and vibrations of the glass with PET-MAD, 6 runs (139 atoms): 1,760 to 4,435 s each on 4 vCPUs (AMD EPYC, Intel Xeon).", "r²SCAN relaxation of the glass in our DFT code, 6 runs (139 atoms): 171 to 433 s each on 16 vCPUs (AMD EPYC, Intel Xeon).", "levels of the glass in our DFT code, once with HSE06 and twice with dielectric-dependent PBE0, 6 runs (139 atoms): 123 to 656 s each on 16 vCPUs (AMD EPYC, Intel Xeon).", "melt and quench of the insulator on the channel with PET-MAD, 10 runs (312 atoms): 1,480 to 2,360 s each on 16 vCPUs (AMD EPYC).", "r²SCAN relaxation of the stack in our DFT code, 10 runs (408 atoms): 202 to 533 s each on 16 vCPUs (AMD EPYC, Intel Xeon)."]}